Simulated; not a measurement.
{"formula": "Y3Fe2Ir4", "space_group": "P-1", "property": "Mössbauer parameters", "of": {"nucleus": "193Ir"}, "method": {"name": "r²SCAN", "program": "dft", "known_error": "These runs use the DFT code's usual PAW data, as the ground state did."}, "notes": ["The hyperfine field rests on the calculated magnetic order, leaves out its orbital and dipolar parts, which can be as large, and isn't given as a value. It has hardly been tested at this nucleus, and may be several times off.", "Spin–orbit coupling is left out, which can move the gradients at and beside Ir. In our tests it moved some heavy elements' by next to nothing, and Bi's in Bi₂Se₃ by over half.", "The gradients are those of the magnetic state, whose order, uneven filling of the orbitals or slight distortion can give a site a gradient or an asymmetry that the structure's symmetry forbids.", "The remaining notes are on the crystal's structure and ground state.", "r²SCAN puts the magnetic metals Cr, Fe and Co too low in energy beside many of their compounds, so one that has been made can seem unstable, most of all where that element is among its competing phases.", "r²SCAN can give a metal moments that are too large, or that the real one lacks, and can choose the wrong order."], "caution": "The crystal's structure or ground state is in some doubt; see the notes after the results.", "values": {"sites": {"Ir1": {"isomer_shift_mm_per_s": 1.17, "quadrupole_splitting_mm_per_s": -3.38, "Vzz_1e21_V_per_m2": -21.2, "asymmetry": 0.46, "Vzz_axis": "at 43° to its shortest bond (to Fe)", "contact_hyperfine_field_T": null}, "Ir2": {"isomer_shift_mm_per_s": 1.12, "quadrupole_splitting_mm_per_s": -3.47, "Vzz_1e21_V_per_m2": -20.9, "asymmetry": 0.7, "Vzz_axis": "at 42° to its shortest bond (to Fe)", "contact_hyperfine_field_T": null}, "Ir3": {"isomer_shift_mm_per_s": 1.18, "quadrupole_splitting_mm_per_s": -3.5, "Vzz_1e21_V_per_m2": -20.7, "asymmetry": 0.78, "Vzz_axis": "at 43° to its shortest bond (to Fe)", "contact_hyperfine_field_T": null}, "Ir4": {"isomer_shift_mm_per_s": 1.24, "quadrupole_splitting_mm_per_s": -3.82, "Vzz_1e21_V_per_m2": -22.7, "asymmetry": 0.75, "Vzz_axis": "at 45° to its shortest bond (to Fe)", "contact_hyperfine_field_T": null}, "Ir5": {"isomer_shift_mm_per_s": 1.15, "quadrupole_splitting_mm_per_s": -3.88, "Vzz_1e21_V_per_m2": -23.2, "asymmetry": 0.74, "Vzz_axis": "at 44° to its shortest bond (to Fe)", "contact_hyperfine_field_T": null}}, "mean_isomer_shift_mm_per_s": 1.18}, "structure": {"cell": {"a": 5.121, "b": 5.171, "c": 13.26, "alpha": 86.78, "beta": 88.28, "gamma": 63.65}, "sites": [["Y", "2i", 0.1514, 0.1726, 0.2108], ["Y", "2i", 0.1658, 0.1716, 0.458], ["Y", "2i", 0.4906, 0.5072, 0.126], ["Fe", "1a", 0, 0, 0], ["Fe", "1d", 0.5, 0, 0], ["Fe", "2i", 0.3452, 0.3282, 0.6664], ["Ir", "1c", 0, 0.5, 0], ["Ir", "1h", 0.5, 0.5, 0.5], ["Ir", "2i", 0.1558, 0.6732, 0.3315], ["Ir", "2i", 0.1914, 0.1504, 0.8361], ["Ir", "2i", 0.3424, 0.8277, 0.6672]], "relaxed_in": "r²SCAN", "starting_structure": "a guess, made by putting other elements into another crystal's structure, and relaxing or resizing it with learned potentials"}, "ground_state": {"method": "r²SCAN", "program": "dft", "energy_above_hull_meV_per_atom": 5, "magnetic_order": "ferrimagnetic", "kind_of_order_is_decided_in_this_method": false}, "notes_on_the_results": {"notes": ["The parameters are for atoms at rest. Velocities are for the γ ray of 73 keV. The splitting has the sign of eQVzz, for the ground level's tabulated quadrupole moment Q of +751 mb (Stone, IAEA, INDC(NDS)-0833, 2021). A site's number counts its element's sites in the structure's order.", "At Ir1 the calculation gives a contact hyperfine field of size 34.4 T.", "At Ir2 the calculation gives a contact hyperfine field of size 21.2 T.", "At Ir3 the calculation gives a contact hyperfine field of size 18.3 T.", "At Ir4 the calculation gives a contact hyperfine field of size 16.4 T.", "At Ir5 the calculation gives a contact hyperfine field of size 19.2 T.", "By Löwdin's projections in the DFT code, Ir1's d orbitals hold 8.09 electrons, and dxy + dx²−y² − (dxz + dyz)/2 − dz² is +0.16, with z along the axis of Vzz; Ir4's d orbitals hold 8.07 electrons, and dxy + dx²−y² − (dxz + dyz)/2 − dz² is +0.16, with z along the axis of Vzz; Ir5's d orbitals hold 8.06 electrons, and dxy + dx²−y² − (dxz + dyz)/2 − dz² is +0.19, with z along the axis of Vzz. These counts move charge from anions to cations, so they compare only between sites with like neighbours, and to about 0.03 electron. A positive imbalance makes Vzz more positive, but uneven p orbitals, which aren't counted, often outweigh it.", "The isomer shift is against Ir metal, from the density at the nucleus by a straight line that is fitted to the measured shifts of 7 sites. So few sites make the known error itself unsure, and five of them are complex ions, which we calculated in salts of our own choice.", "The remaining notes are on the crystal's structure and ground state.", "The magnetic order is undecided, since the lowest states are too close to rank with confidence."]}, "run_times": {"this_property": ["r²SCAN single point with electric field gradients (18 atoms, 648 k-points, spin-polarised): 9.1 min on 16 vCPUs (Intel Xeon).", "r²SCAN single point with electric field gradients on a coarser k-mesh as a check (18 atoms, 288 k-points, spin-polarised): 2.5 min on 16 vCPUs (Intel Xeon).", "r²SCAN single point (18 atoms, 288 k-points, spin-polarised): 3.6 min on 16 vCPUs (AMD EPYC).", "Together these used 4.1 vCPU-hours."]}}